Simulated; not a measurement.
{"material": "amorphous In₀.₈Ta₀.₂O₁.₇ on AlGaAs₂", "family": "amorphous insulators on silicon, germanium and other cubic channels", "design": {"channel": "AlGaAs2", "host": "In", "guest": "Ta", "share": 0.2, "nitrogen": 0}, "what": "one cell of amorphous In₀.₈Ta₀.₂O₁.₇", "formula": "In32Ta8O68", "method": "Quenched from the melt with the learned potential PET-MAD, which also gave the vibrations, and relaxed with its cell in r²SCAN (our DFT code). The gap with vibrations is from one snapshot, so its difference from the gap at rest is noisy. A gap is at Γ. It passes over one filled level for every 20 anions, and up to as many empty ones that are spread over fewer than ten atoms. The optical permittivity is from r²SCAN in VASP.", "check_against_measurements": {"summary": "This method failed its check, against internal photoemission from one group on 12 channels and photoemission from seven groups on silicon. Between channels, a change in the insulator's conduction edge over the channel's valence edge was 0.68 eV off (root mean square), where 0.5 was allowed and predicting no change gives 0.70. A change of insulator was 0.69 eV off for electrons, against 0.64, and 0.87 for holes, against 0.92. Without silica, both were about twice as far off as predicting no change. Against internal photoemission, the conduction edges of insulators other than silica lay 0.5 eV too low on silicon, on average, and 0.5 eV too high on germanium. Barriers for holes were 0.7 eV too high on average, and Al₂O₃'s and HfO₂'s on silicon 0.9 to 2.3 eV too high. Nine of the alloy channels weren't compared, SiGe among them. The channel's gap, which the barrier for electrons subtracts, is unchecked, as are the density, the permittivity and the bonds.", "properties": {}}, "caveats": ["By our own rule, a cell is partly crystallised if its cations' strongest Bragg peak is over half a perfect crystal's. Glassy ones have 0.15 to 0.4 of it, and some lie between.", "The hybrid's gaps of these glasses can miss those of real films by about 2 eV either way. Silica's is 9.9 eV against a measured 8.9 (Afanas'ev and Stesmans, 2000)."], "quench_ps": 14.4, "partly_crystallised": false, "density_g_cm3": 6.902, "optical_permittivity_zz": 4.118, "gap_ev": {"r2scan": 2.058, "hse06": 3.06, "dielectric_dependent_pbe0": 3.724, "dielectric_dependent_pbe0_with_vibrations": 3.556}, "cations": {"In": {"anions_around": 5.469, "median_bond_angstrom": 2.146}, "Ta": {"anions_around": 5.375, "median_bond_angstrom": 1.941}}, "largest_force_left_ev_angstrom": 0.041, "structure_from_learned_potential": {"lattice_angstrom": [[11.45, 0.0, 0.0], [0.0, 11.45, 0.0], [0.0, 0.0, 11.45]], "sites_fractional": [["O", 0.3524, 0.1335, 0.5065], ["O", 0.3797, 0.7, 0.7489], ["O", 0.6947, 0.5339, 0.3969], ["O", 0.2611, 0.8251, 0.1985], ["O", 0.958, 0.4221, 0.0678], ["O", 0.3732, 0.532, 0.5873], ["Ta", 0.9008, 0.1559, 0.5387], ["Ta", 0.9776, 0.5764, 0.1049], ["In", 0.3681, 0.076, 0.3302], ["O", 0.2141, 0.5417, 0.9423], ["In", 0.1076, 0.295, 0.6959], ["O", 0.9633, 0.9032, 0.8183], ["O", 0.2395, 0.3799, 0.7823], ["In", 0.8112, 0.3967, 0.3755], ["In", 0.3306, 0.3195, 0.4959], ["O", 0.3445, 0.2708, 0.9832], ["In", 0.7919, 0.9032, 0.7166], ["Ta", 0.3461, 0.5909, 0.4378], ["O", 0.8407, 0.7188, 0.724], ["O", 0.0907, 0.8452, 0.0596], ["In", 0.4771, 0.1138, 0.64], ["In", 0.1838, 0.7921, 0.3614], ["In", 0.446, 0.8043, 0.2116], ["O", 0.7457, 0.2314, 0.0352], ["O", 0.8637, 0.4762, 0.5596], ["O", 0.9271, 0.2171, 0.225], ["In", 0.3964, 0.0942, 0.981], ["O", 0.0496, 0.2569, 0.892], ["O", 0.8592, 0.6419, 0.1964], ["O", 0.3434, 0.0306, 0.1511], ["In", 0.5719, 0.5079, 0.2688], ["O", 0.1851, 0.6025, 0.4017], ["O", 0.4757, 0.4424, 0.1279], ["O", 0.1205, 0.6165, 0.1635], ["Ta", 0.7922, 0.3919, 0.6989], ["O", 0.4881, 0.9271, 0.3576], ["In", 0.5222, 0.5971, 0.7076], ["O", 0.8426, 0.4652, 0.8315], ["O", 0.2628, 0.2392, 0.3312], ["In", 0.0415, 0.5193, 0.5033], ["O", 0.9413, 0.0645, 0.9971], ["O", 0.3976, 0.7129, 0.0496], ["O", 0.7817, 0.2441, 0.4743], ["In", 0.0288, 0.7461, 0.7398], ["In", 0.6677, 0.1462, 0.8892], ["In", 0.252, 0.5701, 0.7629], ["In", 0.2156, 0.7, 0.03], ["O", 0.5916, 0.9936, 0.5685], ["O", 0.0143, 0.8528, 0.3283], ["O", 0.6863, 0.349, 0.2431], ["In", 0.6745, 0.964, 0.4064], ["O", 0.5644, 0.1222, 0.0444], ["In", 0.4671, 0.8518, 0.5366], ["In", 0.7894, 0.633, 0.8764], ["O", 0.2303, 0.9649, 0.3931], ["O", 0.9879, 0.4235, 0.3517], ["O", 0.6339, 0.6263, 0.1342], ["O", 0.7681, 0.7769, 0.9922], ["O", 0.7097, 0.7987, 0.3313], ["O", 0.4872, 0.207, 0.2481], ["O", 0.0555, 0.8706, 0.5806], ["O", 0.9596, 0.6557, 0.9623], ["In", 0.9133, 0.0381, 0.2442], ["In", 0.4999, 0.5721, 0.0028], ["O", 0.4342, 0.9255, 0.9187], ["O", 0.6908, 0.9687, 0.8482], ["O", 0.4888, 0.1503, 0.82], ["O", 0.8651, 0.0571, 0.6596], ["O", 0.9305, 0.6798, 0.4762], ["Ta", 0.7346, 0.7601, 0.1771], ["O", 0.1608, 0.3742, 0.5399], ["In", 0.1948, 0.0327, 0.5521], ["Ta", 0.9369, 0.8427, 0.4712], ["O", 0.5801, 0.7141, 0.5788], ["O", 0.1745, 0.3425, 0.1462], ["Ta", 0.6389, 0.2013, 0.1774], ["O", 0.2107, 0.0263, 0.9588], ["O", 0.3258, 0.7545, 0.4816], ["O", 0.4535, 0.6524, 0.3191], ["O", 0.6707, 0.5007, 0.6643], ["In", 0.7479, 0.6392, 0.539], ["O", 0.6071, 0.6705, 0.871], ["O", 0.8462, 0.8944, 0.1621], ["In", 0.5926, 0.8448, 0.9444], ["O", 0.4632, 0.4872, 0.846], ["In", 0.0863, 0.2752, 0.2996], ["O", 0.0512, 0.1553, 0.4709], ["O", 0.0972, 0.5958, 0.667], ["O", 0.8664, 0.011, 0.423], ["O", 0.0949, 0.0604, 0.2031], ["O", 0.9317, 0.284, 0.6548], ["In", 0.0568, 0.0682, 0.8557], ["In", 0.9254, 0.2466, 0.04], ["In", 0.35, 0.3311, 0.1917], ["In", 0.9214, 0.8778, 0.9958], ["O", 0.1452, 0.1147, 0.7049], ["In", 0.4153, 0.3211, 0.8119], ["O", 0.5967, 0.857, 0.127], ["O", 0.7803, 0.8459, 0.5419], ["O", 0.7076, 0.0837, 0.2643], ["O", 0.4484, 0.2963, 0.6341], ["O", 0.3522, 0.9542, 0.6507], ["Ta", 0.1892, 0.9672, 0.1172], ["In", 0.1806, 0.3653, 0.9682], ["O", 0.7096, 0.2626, 0.7561], ["In", 0.3196, 0.8599, 0.801], ["O", 0.1767, 0.7636, 0.8483], ["O", 0.3953, 0.4385, 0.3653]]}, "structure_after_r2scan": {"lattice_angstrom": [[11.659, 0.066, 0.121], [0.066, 11.408, -0.151], [0.121, -0.151, 11.237]], "sites_fractional": [["O", 0.3368, 0.1223, 0.5113], ["O", 0.3751, 0.6754, 0.7893], ["O", 0.7199, 0.5351, 0.3881], ["O", 0.2737, 0.8266, 0.1853], ["O", 0.9793, 0.4316, 0.0547], ["O", 0.3691, 0.5375, 0.5963], ["Ta", 0.8986, 0.1566, 0.5393], ["Ta", 0.0067, 0.5904, 0.073], ["In", 0.3728, 0.0715, 0.3337], ["O", 0.1684, 0.5536, 0.9534], ["In", 0.1045, 0.284, 0.705], ["O", 0.9588, 0.9141, 0.8227], ["O", 0.2349, 0.3799, 0.7959], ["In", 0.8259, 0.3866, 0.3566], ["In", 0.3221, 0.314, 0.4988], ["O", 0.3391, 0.2722, 0.9902], ["In", 0.7889, 0.9037, 0.7121], ["Ta", 0.3482, 0.5871, 0.4416], ["O", 0.8401, 0.7229, 0.7182], ["O", 0.089, 0.8651, 0.0733], ["In", 0.4681, 0.1047, 0.6351], ["In", 0.1803, 0.7672, 0.3347], ["In", 0.4521, 0.7916, 0.2138], ["O", 0.7353, 0.2373, 0.0266], ["O", 0.8725, 0.4849, 0.5764], ["O", 0.9142, 0.2439, 0.224], ["In", 0.388, 0.0904, 0.9825], ["O", 0.0479, 0.2533, 0.8965], ["O", 0.8771, 0.6484, 0.1574], ["O", 0.3358, 0.0444, 0.1557], ["In", 0.5856, 0.5052, 0.2733], ["O", 0.1913, 0.5905, 0.4043], ["O", 0.4929, 0.4267, 0.132], ["O", 0.1231, 0.6466, 0.1699], ["Ta", 0.7884, 0.3915, 0.6978], ["O", 0.4915, 0.9241, 0.3502], ["In", 0.5201, 0.5898, 0.7121], ["O", 0.8254, 0.4611, 0.8422], ["O", 0.2639, 0.2374, 0.3336], ["In", 0.043, 0.519, 0.5118], ["O", 0.9331, 0.0721, 0.0178], ["O", 0.4052, 0.6857, 0.0611], ["O", 0.787, 0.2541, 0.4791], ["In", 0.0266, 0.7529, 0.7543], ["In", 0.6561, 0.1492, 0.8798], ["In", 0.2388, 0.5633, 0.7666], ["In", 0.2328, 0.7165, 0.0267], ["O", 0.5908, 0.9932, 0.5588], ["O", 0.0224, 0.8498, 0.321], ["O", 0.6863, 0.3454, 0.2446], ["In", 0.6825, 0.9611, 0.3986], ["O", 0.5573, 0.1223, 0.0404], ["In", 0.4749, 0.8435, 0.5218], ["In", 0.7883, 0.6369, 0.8721], ["O", 0.2222, 0.9605, 0.3637], ["O", 0.9987, 0.4172, 0.3637], ["O", 0.6493, 0.6131, 0.1288], ["O", 0.7673, 0.7857, 0.9857], ["O", 0.7009, 0.7885, 0.326], ["O", 0.4871, 0.2051, 0.2583], ["O", 0.0554, 0.8783, 0.5768], ["O", 0.9662, 0.6765, 0.9337], ["In", 0.8985, 0.0591, 0.226], ["In", 0.5183, 0.5567, 0.0042], ["O", 0.4246, 0.9144, 0.9263], ["O", 0.6764, 0.9695, 0.8382], ["O", 0.4781, 0.1424, 0.8177], ["O", 0.8567, 0.0571, 0.6565], ["O", 0.9409, 0.6815, 0.4719], ["Ta", 0.7387, 0.7542, 0.1687], ["O", 0.1615, 0.3771, 0.5593], ["In", 0.1816, 0.0233, 0.5388], ["Ta", 0.943, 0.8441, 0.4643], ["O", 0.5785, 0.7108, 0.5849], ["O", 0.1822, 0.3627, 0.1607], ["Ta", 0.6301, 0.2031, 0.1747], ["O", 0.2041, 0.0398, 0.9843], ["O", 0.325, 0.7566, 0.4656], ["O", 0.4661, 0.6431, 0.3259], ["O", 0.6705, 0.4999, 0.6563], ["In", 0.755, 0.6393, 0.5404], ["O", 0.6081, 0.6691, 0.8694], ["O", 0.842, 0.8942, 0.1711], ["In", 0.5892, 0.8457, 0.9402], ["O", 0.4884, 0.4665, 0.8485], ["In", 0.0901, 0.271, 0.296], ["O", 0.0505, 0.1535, 0.4772], ["O", 0.0981, 0.6081, 0.6701], ["O", 0.8674, 0.015, 0.4131], ["O", 0.0813, 0.0875, 0.2185], ["O", 0.9304, 0.282, 0.6626], ["In", 0.0632, 0.0641, 0.8727], ["In", 0.9094, 0.2633, 0.033], ["In", 0.3545, 0.3324, 0.1965], ["In", 0.9228, 0.8796, 0.003], ["O", 0.147, 0.104, 0.7098], ["In", 0.4079, 0.3155, 0.8151], ["O", 0.5976, 0.8467, 0.1243], ["O", 0.7832, 0.8444, 0.5307], ["O", 0.705, 0.0869, 0.2566], ["O", 0.4399, 0.2895, 0.6322], ["O", 0.3603, 0.9403, 0.6422], ["Ta", 0.183, 0.9793, 0.1481], ["In", 0.1734, 0.3651, 0.9804], ["O", 0.7027, 0.2612, 0.7467], ["In", 0.3275, 0.8497, 0.7908], ["O", 0.1776, 0.7845, 0.8551], ["O", 0.3956, 0.4335, 0.3714]]}, "run_times": ["r²SCAN and HSE06 on the channel's crystal in our DFT code (8 atoms): 41 s on 16 vCPUs (AMD EPYC).", "melt, quench and vibrations of the glass with PET-MAD, 6 runs (108 atoms): 2,632 to 2,988 s each on 4 vCPUs (AMD EPYC).", "r²SCAN relaxation of the glass in our DFT code, 6 runs (108 atoms): 119 to 1,068 s each on 16 vCPUs (AMD EPYC, Intel Xeon).", "levels of the glass in our DFT code, once with HSE06 and twice with dielectric-dependent PBE0, 6 runs (108 atoms): 270 to 510 s each on 16 vCPUs (AMD EPYC, Intel Xeon).", "melt and quench of the insulator on the channel with PET-MAD, 10 runs (235 atoms): 576 to 1,310 s each on 16 vCPUs (AMD EPYC, Intel Xeon).", "r²SCAN relaxation of the stack in our DFT code, 10 runs (235 atoms): 218 to 436 s each on 16 vCPUs (AMD EPYC, Intel Xeon)."]}